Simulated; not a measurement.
{"formula": "LuPt3", "space_group": "Pm-3m", "property": "relaxed structure and ground state", "method": {"name": "rVV10", "program": "VASP 6.6.1", "in_general": "The crystal is relaxed with density functional theory in VASP, a plane-wave PAW code, using rVV10, a nonlocal van der Waals functional, with spin. DFT starts from a learned potential's guess (PET-MAD or PET-OMat) where that lies near the starting structure, and from the starting structure too where the guess goes far. A few collinear magnetic orders are tried wherever a moment survives, and the relaxation keeps the starting symmetry unless such an order lowers it. All this is at 0 K, for perfectly ordered crystals, without zero-point energy, spin–orbit coupling or a Hubbard U. VASP gives the energies, forces and stresses, and our own optimiser moves the atoms and the cell, with the stress corrected for the finite cutoff."}, "values": {"volume_Å3_per_atom": 17.57, "density_g_per_cm3": 17.96, "formation_energy_eV_per_atom": -1.037, "band_gap_eV": 0.0, "magnetic_order": "none"}, "structure": {"cell": {"a": 4.127}, "sites": [["Lu", "1a", 0, 0, 0], ["Pt", "3c", 0, 0.5, 0.5]], "relaxed_in": "rVV10", "starting_structure": "a measured one from the Crystallography Open Database", "before_relaxation": {"space_group": "Pm-3m", "cell": {"a": 4.027}, "sites": [["Lu", "1a", 0, 0, 0], ["Pt", "3c", 0, 0.5, 0.5]]}}, "measured": ["Measured at an unlisted temperature: a = 4.027 Å (Erdmann and Keller, Journal of Solid State Chemistry 7, 40, 1973; COD 1523563). The relaxed volume is 7.6% larger."], "notes_on_the_results": {"notes": ["Relaxed LuPt₃: space group Pm-3m, 4 atoms in the primitive cell, 17.57 Å³ per atom, 17.96 g/cm³", "Neighbours: Lu has 12 Pt at 2.92 Å [cuboctahedron]. Pt has 4 Lu at 2.92 Å and 8 Pt at 2.92 Å [cuboctahedron].", "Formation energy: −1.037 eV per atom, from hcp Lu (space group P6_3/mmc) and fcc Pt (space group Fm-3m).", "Magnetism: no moments. No lower state came from starting with parallel or opposed spins.", "Band gap (rVV10): none, so it is a metal. The density of states at the Fermi level, averaged over about 0.1 eV, is 0.83 per eV per atom."]}, "run_times": {"this_calculation": ["VASP, rVV10 single point, 10 runs (light settings): from 15 s (4 atoms, 5×5×5 k-mesh, spin-polarised) to 1.9 min (8 atoms, 6×6×6 k-mesh, spin-polarised) on 16 vCPUs, summing to 8.6 min.", "The learned potential PET-OMat, finite-difference Hessian to precondition DFT's relaxation, 2 runs (4 atoms): 9 to 10 s each on 4 vCPUs (AMD EPYC).", "VASP, rVV10 relaxation, 2 runs (4 atoms, 3 steps): 48 s (7×7×7 k-mesh) and 2.3 min (1,458 k-points) on 16 vCPUs (AMD EPYC).", "VASP, rVV10 single point with band energies (4 atoms, 686 k-points, bands at 78 k-points): 48 s on 16 vCPUs (AMD EPYC).", "Together these used 3.4 vCPU-hours."]}}